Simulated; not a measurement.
{"guest": "Pd", "face": "NiAl(110)", "about": "Pd in place of Ni, from the face inwards. That bears on whether it gathers at the face of a growing film of NiAl, or is buried in it. The face was cut from the crystal with a = 2.88 Å, with Al and Ni outermost.", "method": "Plane-wave PAW DFT in VASP 6.6.1, with its usual datasets at 450 eV. rev-vdW-DF2 made the structures, from the proposals of the learned potential PET-MAD. RPBE, BEEF-vdW and r²SCAN+rVV10 are single points on those, with all lengths scaled to each one's own lattice. The face is an ideal one, in a small cell with no other defect, and energies are electronic unless they say otherwise. The slab is Al36Ni36, 10.3 Å thick with its lowest 24 atoms held, in a cell of 0.70 nm² by 23.7 Å. Its k-mesh is 3×3 for structures and 4×4 shifted for energies, which are extrapolated from a Gaussian smearing of 0.2 eV, and have a dipole correction. The slab's runs have no spin, and each state was tested for a magnet from one start in rev-vdW-DF2. Against rev-vdW-DF2's, lengths are +1.3% in RPBE, +0.7% in BEEF-vdW, -0.7% in r²SCAN+rVV10. The guest is counted from solid Pd, and the atom that it replaces from ferromagnetic solid Ni, which needn't be in equilibrium with this compound.", "search": "One Ni atom was replaced in each of 3 of its planes. At each site, PET-MAD relaxed 32 starts up to 1.5 Å off the site, and DFT the lowest one or two that stayed within 2.4 Å of it and left the other atoms on theirs. Any structure in which whole planes of the film had slid was set aside, even if lower, since these values are for the unfaulted film. The guest may be lower between the atoms, on top of the face, or where a neighbour has filled the site, none of which is sought here, and nor is any barrier.", "known_errors": ["Our check against measurements, mostly quoted ones, had only lone atoms in pure metals, with no halogen and only two on a lattice site. It added the interstitials' zero-point energies. For the deepest H's energy against the enthalpy of solution in the bulk, in 14 cases (H), rev-vdW-DF2 was off by a mean 0.11 eV (24% of their mean size), and by 21% in the changes between them, which met our mark. The first figure is 42% in RPBE, 52% in BEEF-vdW and 23% in r²SCAN+rVV10. For the face's state against the deepest, beside the enthalpy of segregation, in 15 cases (C, S, Si and H), rev-vdW-DF2 was off by a mean 0.29 eV (23% of their mean size), and by 56% in the changes between them, which missed our mark. The first figure is 25% in RPBE, 25% in BEEF-vdW and 30% in r²SCAN+rVV10. Those on a lattice site were off by 0.70 eV (50%) and 0.75 eV (79%), against measurements that we had marked beforehand as weak.", "In random samples, the differences between a case's states and tops moved by a mean 0.01 eV (1% of their mean size) and at most 0.10 eV, in 174 cases, with two more k-points each way in rev-vdW-DF2. Lone atoms' formation energies then moved by a mean 0.01 eV (1% of their mean size) and at most 0.14 eV, in 171 cases. The Bader charges' grid wasn't tested.", "Our DFT code, a second code with its own datasets, differed on the energies between states and tops by a mean 0.02 eV (1% of their mean size) and at most 0.14 eV, in 122 cases, and in r²SCAN+rVV10 by a mean 0.02 eV (1% of their mean size) and at most 0.15 eV, in 122 cases. It didn't repeat the formation energies.", "On lattice sites, a larger slab moved those differences in rev-vdW-DF2 by a mean 0.11 eV (13% of their mean size) and at most 0.53 eV, in 18 cases, and the formation energies by a mean 0.09 eV (5% of their mean size) and at most 0.59 eV, in 20 cases.", "Between the atoms, a larger slab moved those differences in rev-vdW-DF2 by a mean 0.08 eV (4% of their mean size) and at most 0.37 eV, in 9 cases, and the formation energies by a mean 0.05 eV (4% of their mean size) and at most 0.20 eV, in 9 cases.", "With three times the starts, on the same potential, 1 of 119 states and 1 of 15 tops were new or over 0.05 eV lower."], "sites": [{"site_under_the_outermost_atoms_Å": 0.2, "the_guest_lies": "in the site", "formation_energy_eV": {"rev-vdW-DF2": -0.7, "RPBE": -0.73, "BEEF-vdW": -0.64, "r²SCAN+rVV10": -0.76, "range": "0.12 eV, 17% of their mean size", "signs": "agree"}, "energy_over_that_at_4.2_Å_eV": {"rev-vdW-DF2": -0.52, "RPBE": -0.52, "BEEF-vdW": -0.54, "r²SCAN+rVV10": -0.6, "range": "0.08 eV, 15% of their mean size", "signs": "agree"}, "in_rev-vdW-DF2": {"move_off_the_site_Å": 0.16, "height_over_the_clean_face's_outermost_atoms_Å": -0.04, "nearest_neighbours_Å": {"Al": [2.54, 2.54, 2.56, 2.56, 2.57, 2.57], "Ni": [2.91, 2.91, 2.93, 2.93]}, "bader_charge_e": -1.81, "largest_move_of_a_film_atom_Å": 0.08, "it_and_its_neighbours_Å": "Pd 0.00 0.00 -0.04; Al 0.49 -1.37 -2.12; Al -0.49 1.37 -2.12; Al -1.46 -2.10 0.02; Al 1.46 2.10 0.02; Al -2.47 0.71 0.01; Al 2.47 -0.71 0.01; Ni 0.97 -2.74 -0.19; Ni -0.97 2.74 -0.19; Ni 1.93 0.68 -2.14; Ni -1.93 -0.68 -2.14"}}, {"site_under_the_outermost_atoms_Å": 2.1, "the_guest_lies": "in the site", "formation_energy_eV": {"rev-vdW-DF2": -0.27, "RPBE": -0.26, "BEEF-vdW": -0.16, "r²SCAN+rVV10": -0.25, "range": "0.11 eV, 47% of their mean size", "signs": "agree"}, "energy_over_that_at_4.2_Å_eV": {"rev-vdW-DF2": -0.09, "RPBE": -0.06, "BEEF-vdW": -0.07, "r²SCAN+rVV10": -0.09, "range": "0.03 eV, of values near zero", "signs": "agree"}, "in_rev-vdW-DF2": {"move_off_the_site_Å": 0.03, "height_over_the_clean_face's_outermost_atoms_Å": -2.11, "nearest_neighbours_Å": {"Al": [2.54, 2.55, 2.55, 2.55, 2.56, 2.56, 2.67, 2.67], "Ni": [2.82, 2.83, 2.88, 2.88, 2.88, 2.88]}, "bader_charge_e": -1.93, "largest_move_of_a_film_atom_Å": 0.12, "it_and_its_neighbours_Å": "Pd 0.00 0.00 -2.11; Al -1.46 -2.08 -2.10; Al 1.46 2.08 -2.10; Al -2.46 0.69 -2.10; Al 2.46 -0.69 -2.10; Al -0.49 1.39 -4.20; Al 0.49 -1.39 -4.20; Al -0.49 1.39 0.12; Al 0.49 -1.39 0.12; Ni 1.92 0.68 -0.16; Ni -1.93 -0.68 -0.16; Ni -0.96 2.71 -2.13; Ni 0.96 -2.71 -2.13; Ni -1.92 -0.68 -4.15; Ni 1.92 0.68 -4.15"}}, {"site_under_the_outermost_atoms_Å": 4.2, "the_guest_lies": "in the site", "formation_energy_eV": {"rev-vdW-DF2": -0.18, "RPBE": -0.2, "BEEF-vdW": -0.09, "r²SCAN+rVV10": -0.16, "range": "0.11 eV, 70% of their mean size", "signs": "agree"}, "in_rev-vdW-DF2": {"move_off_the_site_Å": 0.03, "height_over_the_clean_face's_outermost_atoms_Å": -4.13, "nearest_neighbours_Å": {"Al": [2.55, 2.55, 2.56, 2.56, 2.57, 2.57, 2.57, 2.57], "Ni": [2.86, 2.86, 2.88, 2.88, 2.9, 2.9]}, "bader_charge_e": -2.08, "largest_move_of_a_film_atom_Å": 0.1, "it_and_its_neighbours_Å": "Pd 0.00 0.00 -4.13; Al 1.46 2.09 -4.15; Al -1.46 -2.09 -4.15; Al 2.46 -0.70 -4.15; Al -2.46 0.70 -4.15; Al -0.49 1.39 -6.23; Al 0.49 -1.39 -6.23; Al -0.49 1.39 -2.03; Al 0.49 -1.40 -2.03; Ni 1.92 0.68 -2.12; Ni -1.92 -0.68 -2.12; Ni 0.96 -2.72 -4.13; Ni -0.96 2.72 -4.13; Ni 1.92 0.68 -6.19; Ni -1.92 -0.68 -6.19"}}], "run_times": ["rev-vdW-DF2 single points on a crystal at several volumes in VASP, 3 runs (1 to 2 atoms): 356 to 381 s each on 16 vCPUs (AMD EPYC).", "RPBE single points on a crystal at several volumes in VASP, 3 runs (1 to 2 atoms): 25 to 41 s each on 16 vCPUs (AMD EPYC).", "BEEF-vdW single points on a crystal at several volumes in VASP, 3 runs (1 to 2 atoms): 225 to 385 s each on 16 vCPUs (AMD EPYC, Intel Xeon).", "r²SCAN+rVV10 single points on a crystal at several volumes in VASP, 3 runs (1 to 2 atoms): 84 to 106 s each on 16 vCPUs (AMD EPYC).", "a search with the learned potential PET-MAD, 4 runs (72 atoms): 43 to 72 s each on 16 vCPUs (AMD EPYC, Intel Xeon).", "rev-vdW-DF2 relaxation of a slab in VASP, with the learned potential PET-MAD choosing the steps, 5 runs (72 atoms): 703 to 941 s each on 16 vCPUs (AMD EPYC).", "rev-vdW-DF2 single point on a slab in VASP, with Bader's charges by critic2, 4 runs (72 atoms): 453 to 764 s each on 16 vCPUs (AMD EPYC, Intel Xeon).", "RPBE, BEEF-vdW and r²SCAN+rVV10 single points on a slab in VASP, 4 runs (72 atoms): 2,386 to 3,131 s each on 16 vCPUs (AMD EPYC).", "rev-vdW-DF2 test for spin in VASP, 4 runs (72 atoms): 1,270 to 2,350 s each on 16 vCPUs (AMD EPYC, Intel Xeon)."]}